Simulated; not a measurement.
{"formula": "HfCoCuSn", "space_group": "F-43m", "property": "relaxed structure and formation energy", "method": {"name": "r²SCAN", "program": "dft", "known_error": "On alloys and other crystals with few anions or none in our tests, it missed measured formation enthalpies by 0.05 eV per atom and volumes by 1.5% on average. Its competing phases and elements may have used any of our builds. Put on one zero, their energies agreed within 0.13 meV per atom in nine of ten, but about one magnetic run in fifty ended in another state."}, "notes": ["A learned potential took the relaxation's first steps, and DFT finished it. No distortion of lower symmetry was looked for, except any that an order of spins or orbitals brings, so the crystal may be unstable against one.", "The values with spin–orbit coupling rest on a further run, with no atom moved and the spins started along c. All the others leave it out.", "The hull is built from a list of measured and predicted phases of these elements, in the same method. Most of those were relaxed by a learned potential and then loosely by DFT, which in a few left the potential's cell as it was.", "In our tests the cohesive energies of 22 transition metals missed by 0.4 eV per atom on average, and a compound carries its elements' errors in proportion.", "Our list of phases has no other structure of this formula, so none was compared.", "r²SCAN puts the magnetic metals Cr, Fe and Co too low in energy beside many of their compounds, so one that has been made can seem unstable, most of all where that element is among its competing phases. In our tests, the formation energies of CoSb, Co₂P, Zr₂Co, HfCo₂, FeGe, FeSi and Cr₃Si lay about 0.1 to 0.2 eV per atom above measured ones, but those of Pt's alloys with Cr or Fe (CrPt₃, FePt, FePt₃ and Fe₃Pt) lay about as far below.", "Its gap is called direct or indirect in the zone of the magnetic cell, which is twice as large as the crystal's primitive cell and folds its bands.", "r²SCAN can choose the wrong magnetic order, or give one to a crystal that really has none."], "caution": "Some of these results are doubtful; see the notes after them.", "structure": {"cell": {"a": 6.27}, "sites": [["Hf", "4a", 0, 0, 0], ["Co", "4c", 0.25, 0.25, 0.25], ["Cu", "4d", 0.75, 0.75, 0.75], ["Sn", "4b", 0.5, 0.5, 0.5]], "relaxed_in": "r²SCAN", "before_relaxation": {"source": "a calculated one from the Open Quantum Materials Database", "space_group": "F-43m", "cell": {"a": 6.299}, "sites": [["Hf", "4a", 0, 0, 0], ["Co", "4c", 0.25, 0.25, 0.25], ["Cu", "4d", 0.75, 0.75, 0.75], ["Sn", "4b", 0.5, 0.5, 0.5]]}}, "values": {"formation_energy_eV_per_atom": -0.214, "energy_above_hull_meV_per_atom": 110, "cohesive_energy_eV_per_atom": 4.77, "band_gap_eV": 0.06, "gap_is_direct": false, "least_direct_gap_eV": 0.26, "density_g_per_cm3": 11.31, "volume_Å3_per_atom": 15.4, "magnetic_order": "antiferromagnetic", "kind_of_order_is_decided_in_this_method": true, "net_moment_μB_per_formula_unit": 0.0, "formation_energy_with_spin_orbit_eV_per_atom": -0.213, "band_gap_with_spin_orbit_eV": 0.07, "dimensions_of_bonding": 3, "is_polar": false, "nearest_neighbours_Å": {"Co–Sn": 2.71, "Hf–Co": 2.71, "Hf–Cu": 2.71}, "neighbours": {"Hf": "4 Co at 2.71 Å, 4 Cu at 2.71 Å and 6 Sn at 3.13 Å", "Co": "4 Hf at 2.71 Å, 4 Sn at 2.71 Å and 6 Cu at 3.13 Å", "Cu": "4 Hf at 2.71 Å, 4 Sn at 2.71 Å and 6 Co at 3.13 Å", "Sn": "4 Co at 2.71 Å, 4 Cu at 2.71 Å and 6 Hf at 3.13 Å"}, "lowest_mixture_of_other_formulas": [{"formula": "Hf3Co2CuSn3", "space_group": "P3m1", "share_of_atoms": 0.562, "formation_energy_eV_per_atom": -0.402, "structure_is_from": "our own calculations"}, {"formula": "Co2HfSn", "space_group": "Fm-3m", "share_of_atoms": 0.25, "formation_energy_eV_per_atom": -0.39, "structure_is_from": "the Materials Project"}, {"formula": "Cu", "share_of_atoms": 0.188}], "energy_above_that_mixture_meV_per_atom": 110}, "notes_on_the_results": {"notes": ["The formation energy is relative to hcp Hf, ferromagnetic fcc Co (lower in r²SCAN than its usual form), fcc Cu and grey Sn.", "In its magnetic order, a distortion strains the crystal by up to 0.2% and shifts atoms by up to 0.01 Å, which is averaged out in the structure that is given.", "Spin–orbit coupling changes the gap by at most a third, and on average narrows the direct gaps by under a third of the least one, so the bands are taken not to be inverted by it.", "Calculated moments can open a gap as narrow as this crystal's in one that is really a metal, as r²SCAN's do in TaSe₂, though a real gap may also be wider."]}, "run_times": {"relaxation_and_ground_state": ["The learned potential PET-OMat, first guess at the structure, which DFT may not use (4 atoms): 11 s on 4 vCPUs (AMD EPYC).", "r²SCAN single point, 11 runs: from 5 s (4 atoms, 8×8×8 k-mesh, light settings) to 27 s (8 atoms, 256 k-points, spin-polarised, light settings) on 4 vCPUs (AMD EPYC), summing to 2.1 min.", "r²SCAN relaxation, 5 runs (4 atoms, 4 steps): from 14 s (9×9×9 k-mesh, spin-polarised) to 22 s (15×15×15 k-mesh) on 4 vCPUs (AMD EPYC), summing to 89 s.", "r²SCAN relaxation (8 atoms, 338 k-points, spin-polarised, 4 steps): 13 s on 16 vCPUs (AMD EPYC).", "r²SCAN single point with band energies (8 atoms, 338 k-points, bands at 100 k-points, spin-polarised): 14 s on 16 vCPUs (AMD EPYC).", "r²SCAN single point with band energies, 2 runs (8 atoms, spin-polarised): 12 s (108 k-points, bands at 9 k-points) and 19 s (338 k-points, bands at 10 k-points) on 4 vCPUs (AMD EPYC).", "r²SCAN+SOC single point with band energies (8 atoms, 108 k-points, bands at 9 k-points): 45 s on 4 vCPUs (AMD EPYC).", "r²SCAN+SOC single point with band energies (8 atoms, 108 k-points, with a search for the band edges over many further k-points): 18 s on 16 vCPUs (AMD EPYC).", "Together these used 32 vCPU-minutes."]}}